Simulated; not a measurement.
{"formula": "Sr2PdUO6", "space_group": "C2/m", "property": "refractive index and optical absorption", "method": {"name": "r²SCAN by independent particles, moved to HSE06's gap, without excitons, local fields, phonons or spin–orbit coupling", "program": "dft", "known_error": "In our tests on 54 crystals with direct gaps over 1.2 eV, it missed the refractive index measured below the gap by 3% on average, while Abbe numbers were about a quarter too high, and absorption near the edge was often only half the measured."}, "notes": ["If this gap lies between the filled and the empty d levels of Pd, excitations within that shell can absorb light far below it.", "The onsets share the error of HSE06's gap. In our three tests on gaps that end in an empty f level, HSE06 without spin–orbit coupling lay 0 to 1.1 eV above the measured optical gap.", "Coordinates of k are in the reciprocal axes of the conventional cell.", "The remaining notes are on the crystal's structure and ground state.", "Where empty 5f levels set the gap, that in r²SCAN can be far narrower than a hybrid functional's, and we haven't tested it against measurement.", "With spin–orbit coupling a gap in r²SCAN is usually too narrow, so it needn't be nearer the real one than the gap without."], "structure": {"cell": {"a": 11.177, "b": 5.647, "c": 5.281, "beta": 114.21}, "sites": [["Sr", "4i", 0.2375, 0, 0.707], ["Pd", "2a", 0, 0, 0], ["U", "2d", 0, 0.5, 0.5], ["O", "4i", 0.3183, 0, 0.2107], ["O", "8j", 0.0751, 0.242, 0.3059]], "relaxed_in": "r²SCAN", "starting_structure": "a calculated one from the Alexandria database"}, "values": {"refractive_index_at_long_wavelengths": 2.13, "electronic_permittivity": 4.53, "refractive_index_at_589_nm": 2.21, "refractive_index_at_589_nm_by_polarisation": {"at 14° from a": 2.1, "along b": 2.27, "at 10° from c": 2.27}, "birefringence_at_long_wavelengths": 0.129, "birefringence_at_589_nm": 0.17, "abbe_number": 16, "onset_of_direct_absorption_at_1_per_μm_eV": 3.0, "onset_above_band_gap_eV": 0.19, "onset_of_direct_absorption_at_10_per_μm_eV": 3.84, "direct_absorption_at_589_nm_per_μm": 0, "efficiency_of_an_ideal_solar_cell_0.5_μm_thick_by_direct_absorption_percent": 4.2}, "ground_state": {"method": "r²SCAN", "program": "dft", "energy_above_hull_meV_per_atom": 68, "magnetic_order": "none"}, "notes_on_the_results": {"notes": ["Every transition is moved up by 1.48 eV, which makes the least direct gap 2.82 eV, as in HSE06. That is also its band gap, to within 0.02 eV.", "The transition across r²SCAN's least direct gap, at the zone-boundary point k = (1, 0, −0.5), is forbidden or nearly so: its Kane energy 2|p|²/m is under 0.01 eV. No transition at that point up to 3.0 eV higher has a mean Kane energy of 1 eV.", "Some polarisation reaches 1 per μm at 2.96 eV, and at 3.12 eV all of them do, a spread of 0.16 eV. The first polarisation lies along b and the last nearly perpendicular to the bc plane, 90° apart.", "Up to 10 eV, the mean ε₂, smoothed by 0.1 eV, has peaks of 5.5 at 5.4 eV, 5.0 at 7.8 eV and 3.5 at 9.1 eV.", "Sunlight (AM1.5G) offers 3.0 mA/cm² above the band gap of 2.81 eV, of which a film 500 nm thick on a mirror, with no reflection at its front, absorbs 1.8. With only the radiative loss of a perfect absorber with that gap, a film's efficiency would be 4.2%. That is as uncertain as the absorption near the edge.", "The shift exceeds the gap that it corrects, so the strength of the absorption near the edge is uncertain. With an empty 5f shell, the real absorption can begin far under HSE06's gap. UO₃'s begins about 1 eV under it (Wei et al., Chem. Sci. 16, 6744, 2025), and uranyl salts absorb from 2.5 eV (Skrodzki et al., Sci. Rep. 8, 11629, 2018), though our HSE06 gives UO₂F₂ a gap of 5.0 eV. If p, d or f levels of uranium form a band edge, spin–orbit coupling mixes them, which can brighten a weak or forbidden transition, though not one that parity forbids, and can shrink the spread between polarisations. r²SCAN misplaces the f levels of uranium, so the transitions from or to them are unreliable."]}, "run_times": {"this_property": ["HSE06 single point with band energies (10 atoms, 5×5×5 k-mesh, bands at 7 k-points): 79 s on 16 vCPUs (Intel Xeon).", "r²SCAN single point with independent-particle optics (10 atoms, 135 k-points, 104 bands, k·p interpolation between the k-points): 41 s on 4 vCPUs (AMD EPYC).", "r²SCAN single point with independent-particle optics (10 atoms, 135 k-points, 1 k-point for the optics, 41 empty bands): 17 s on 4 vCPUs (AMD EPYC).", "Together these used 25 vCPU-minutes."]}}